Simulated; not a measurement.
{"material": "Tm on InAs(110)", "family": "semiconductors under one contact", "design": {"semiconductor": "InAs", "face": "(110)", "contact": "Tm"}, "name": "Tm on InAs(110)", "semiconductor": "InAs", "semiconductor_face": "(110)", "contact": "Tm", "contact_structure": "hcp", "contact_space_group": "P6_3/mmc", "spin": "none, so any magnetic order is left out", "terminating_element": null, "segregated_element": null, "method": "Periodic cells of alternating semiconductor and contact, each with two interfaces and its own orientation of the contact, which takes the strain. The learned potential PET-MAD chose each cell's endings and arrangement. Our DFT code then relaxed all but the semiconductor's middle in r²SCAN (PAW, 480 eV). A barrier joins r²SCAN's Fermi level to the bulk's HSE06 band edges through the electrostatic potential in that middle, with spin–orbit coupling in the valence edge. It and the interface energy are means of the cell's two interfaces. The interface energy is against the bulk semiconductor and the strained contact, whose strain energy is the learned potential's, at the chemical potentials given, which are in the middle of any range that is left free, and against the pure element for any added atoms. That with no reservoir has each cell at the potentials that favour it least, of those that the two crystals allow. A relaxation has settled once its forces are under 0.12 eV/Å and the next step promises under 0.03 eV, or once they are under 0.35 eV/Å and two steps have gained under 0.03 eV.", "check_against_measurements": {"summary": "The calculated electron barriers were compared with 84 published values, for cleanly laid metals and a few silicides on 16 semiconductors, and their difference between two semiconductors under one contact was 0.42 eV off (root mean square), or 0.38 eV without two partly finished cases. Diamond, SiC, GaN and ZnO were then set aside, as their barriers had been 0.6 to 1.2 eV off in separate checks of changing the contact, and on the other eleven it was 0.30 eV off, against 0.58 eV for predicting none, with barriers that were 0.16 eV too low on average, and nearly 0.4 eV on ZnS, ZnTe and CdTe. The difference between two contacts on one III–V crystal was worse than predicting none, and so was that between two nitrides or other such compounds on Si or Ge. On Ge, counting a later comparison, six of the seven contacts that were calculated under 0.35 eV measure 0.49 to 0.60. The ordered alloys, InAs, GaSb, AlSb, AlP, BP, BAs, BeTe, CdSe, the polar faces of CdS, compound contacts on any of these but Si and Ge, hole barriers, interface energies and the effect of changing the face are unchecked.", "properties": {"electron barrier": {"bar": "missed, with an error in a change of 0.42 eV, against a bar of 0.40 and 1.50 for predicting no change, once two partly finished cases are counted", "least_change_taken_as_resolved": "0.45 eV"}}, "failed": {"a barrier's change between two contacts on one III–V crystal": "an error in a change of 0.22 eV, against a bar of 0.40 and 0.17 for predicting no change", "a barrier's change between two nitrides or other such compounds on Si or Ge": "an error in a change of 0.36 eV, against a bar of 0.40 and 0.26 for predicting no change"}}, "known_limit": "Where our DFT code holds a lanthanide's 4f shell in the core, it uses pslibrary's PAW files with an added f projector. That projector was set by agreement with VASP, so a repeat in VASP isn't wholly independent.", "notes": ["arsenic's chemical potential is against its layers as r²SCAN relaxed them, which lie much further apart than in grey arsenic", "the 4f electrons of Tm are held in the core, as for a trivalent atom", "every interface is clean and at 0 K; the search lets the outer 3 to 4 Å of each crystal mix, which for a reactive metal can take up most or all of the contact, as that may be only 11 Å thick", "the search is short and can miss the lowest arrangement, and the barriers have no image lowering or band bending", "the k-mesh is shifted to leave out the zone's centre, so states at a band's very edge aren't sampled; a negative barrier means that the Fermi level lies in the band, and its size is rough", "VASP supplied the band edges' small steps from the k-mesh to the true extrema, and the spin–orbit shift", "the learned potential was given Y in place of Tm"], "caution": "Some of these results are doubtful; see the notes after them.", "electron_barrier_eV": -0.46, "hole_barrier_eV": 0.71, "hse06_band_gap_eV": 0.25, "interface_energy_J_per_m2": -2.94, "interface_energy_with_no_reservoir_J_per_m2": -2.79, "values_are": "means over the cells", "cells_without_a_result": 0, "barrier_standard_error_eV": 0.15, "barrier_standard_error_is": "from the difference between a cell's two interfaces", "chemical_potentials_against_the_elements_eV": {"In": -0.39, "As": -0.39, "Tm": 0.0}, "cells": [{"contact_face": "(10-11)", "contact_strains_percent": [-2.9, -3.2], "area_angstrom2": 105.5, "formula": "As57In53Tm47", "electron_barrier_eV": -0.46, "hole_barrier_eV": 0.71, "interface_energy_J_per_m2": -3.23, "rough_electron_barriers_at_the_semiconductors_upper_and_lower_faces_from_the_field_in_its_middle_eV": [-0.28, -0.64], "depth_of_the_deepest_atom_whose_bonding_differs_from_the_bulks_angstrom": 4.5, "k_mesh": [4, 4, 1], "largest_force_eV_per_angstrom": 0.082, "relaxation_settled": true, "thickest_mixed_layer_angstrom": 8.6, "contact_atoms": 47, "contact_atoms_over_3.6_angstrom_from_the_semiconductors": 2, "structure_from_the_learned_potential": {"lattice_angstrom": [[8.638, 6.108, 0.0], [-8.638, 6.108, 0.0], [3.408, -0.597, 42.028]], "species": ["Tm", "Tm", "Tm", "Tm", "Tm", "As", "As", "As", "As", "In", "In", "In", "Tm", "Tm", "Tm", "Tm", "Tm", "Tm", "As", "As", "As", "As", "As", "In", "Tm", "In", "Tm", "In", "Tm", "Tm", "As", "Tm", "In", "As", "As", "As", "In", "In", "In", "As", "As", "As", "In", "In", "In", "In", "As", "In", "As", "In", "As", "In", "As", "In", "As", "In", "As", "In", "As", "In", "As", "In", "As", "In", "As", "In", "As", "In", "As", "In", "As", "In", "As", "In", "As", "In", "As", "In", "As", "In", "As", "In", "As", "In", "As", "In", "As", "In", "As", "In", "As", "In", "As", "In", "As", "As", "In", "In", "In", "As", "In", "As", "As", "In", "In", "Tm", "As", "In", "In", "As", "Tm", "As", "In", "As", "Tm", "As", "As", "In", "As", "Tm", "Tm", "Tm", "Tm", "Tm", "In", "As", "In", "In", "In", "As", "As", "Tm", "Tm", "Tm", "Tm", "Tm", "Tm", "Tm", "In", "Tm", "As", "As", "Tm", "Tm", "Tm", "Tm", "Tm", "Tm", "Tm", "Tm", "Tm", "Tm", "Tm", "Tm", "Tm", "Tm", "Tm"], "cartesian_positions_angstrom": [[0.268, 9.071, -18.86], [-3.0, 10.704, -18.948], [2.061, 3.331, -19.113], [-0.382, 4.228, -16.814], [-3.656, 5.238, -16.516], [1.028, 1.796, -16.794], [2.854, 9.255, -17.278], [-0.695, 11.101, -17.216], [-1.284, 7.047, -17.28], [-4.797, 8.149, -16.697], [3.54, 5.117, -16.5], [-2.105, 3.577, -14.372], [1.564, 11.049, -15.27], [1.051, 7.123, -15.84], [7.315, 6.907, -15.285], [-2.163, 9.303, -15.492], [2.003, 2.758, -14.187], [3.848, 8.112, -14.314], [-4.43, 4.928, -13.802], [5.154, 5.49, -14.108], [0.499, 8.917, -13.705], [-7.976, 6.705, -13.019], [0.27, 4.968, -14.07], [-4.308, 9.562, -12.249], [-1.224, 10.813, -12.273], [-2.135, 7.617, -12.717], [-2.297, 4.742, -11.472], [6.273, 7.71, -12.078], [2.312, 10.572, -11.703], [0.848, 6.68, -11.87], [3.446, 7.731, -11.494], [-0.075, 1.616, -10.028], [5.162, 5.522, -10.228], [-4.422, 5.314, -9.824], [0.147, 10.831, -9.755], [0.134, 4.596, -9.952], [-1.596, 8.689, -9.953], [2.763, 3.796, -9.549], [4.007, 8.908, -9.119], [2.022, 1.732, -7.741], [2.188, 7.674, -7.58], [6.384, 7.849, -7.823], [-0.015, 6.011, -7.642], [-4.425, 6.311, -7.415], [-0.12, -0.028, -7.439], [4.264, 6.022, -7.522], [-2.132, 7.668, -7.584], [-2.16, 9.162, -5.399], [-4.319, 4.581, -5.399], [2.16, 3.054, -5.399], [0.0, 10.689, -5.399], [2.16, 9.162, -5.399], [0.0, 4.581, -5.399], [-2.16, 3.054, -5.399], [4.319, 4.581, -5.399], [-8.638, 6.108, -3.239], [-2.16, 7.635, -3.239], [4.319, 6.108, -3.239], [2.16, 1.527, -3.239], [-4.319, 6.108, -3.239], [2.16, 7.635, -3.239], [0.0, 6.108, -3.239], [-2.16, 1.527, -3.239], [2.16, 3.054, -1.08], [0.0, 10.689, -1.08], [-2.16, 3.054, -1.08], [4.319, 4.581, -1.08], [-2.16, 9.162, -1.08], [-4.319, 4.581, -1.08], [2.16, 9.162, -1.08], [0.0, 4.581, -1.08], [4.319, 6.108, 1.08], [-6.478, 7.635, 1.08], [0.0, 6.108, 1.08], [-2.16, 1.527, 1.08], [-8.638, 6.108, 1.08], [-2.16, 7.635, 1.08], [-4.319, 6.108, 1.08], [2.16, 7.635, 1.08], [-2.16, 3.054, 3.239], [4.319, 4.581, 3.239], [2.16, 9.162, 3.239], [0.0, 4.581, 3.239], [2.16, 3.054, 3.239], [0.0, 10.689, 3.239], [-2.16, 9.162, 3.239], [-4.319, 4.581, 3.239], [0.0, 6.108, 5.399], [-2.16, 1.527, 5.399], [-4.319, 6.108, 5.399], [2.16, 7.635, 5.399], [4.319, 6.108, 5.399], [-6.478, 7.635, 5.399], [0.0, 0.0, 5.399], [-2.16, 7.635, 5.399], [-4.313, 4.543, 7.488], [2.137, 3.157, 7.546], [2.22, 9.084, 7.512], [-2.053, 9.161, 7.572], [-0.068, 4.758, 7.623], [-2.17, 2.942, 7.64], [4.399, 4.624, 7.625], [0.114, 10.85, 7.788], [-0.684, 7.096, 9.266], [-1.015, 0.763, 9.443], [-5.96, 5.416, 9.632], [1.591, 1.905, 9.926], [-3.834, 8.144, 9.93], [4.902, 5.73, 10.054], [3.064, 7.961, 10.153], [-0.344, 4.007, 10.346], [-3.005, 5.425, 10.387], [-3.894, 3.268, 11.788], [1.298, 11.279, 12.039], [0.757, 8.52, 11.858], [-1.95, 8.804, 12.197], [-1.383, 2.082, 12.159], [4.095, 3.356, 12.553], [0.521, 5.47, 12.651], [1.274, 1.852, 13.249], [7.199, 5.445, 12.869], [3.215, 6.392, 12.774], [-2.269, 6.035, 12.973], [-5.645, 4.603, 14.244], [-2.427, 2.929, 14.61], [1.857, 8.261, 14.559], [0.254, 3.237, 16.228], [-1.96, 8.84, 14.921], [-4.398, 7.238, 15.033], [5.193, 6.149, 14.736], [-8.124, 5.875, 15.187], [0.255, 6.208, 15.424], [3.471, 4.068, 15.853], [0.433, 9.685, 16.796], [-2.795, 4.618, 17.077], [3.625, 7.582, 16.616], [-1.62, 0.46, 16.851], [-6.487, 6.891, 17.3], [-0.339, 2.596, 18.988], [-3.022, 8.12, 17.697], [-5.527, 3.975, 17.926], [-0.26, 7.242, 18.147], [-4.799, 5.381, 20.31], [0.318, 12.089, 20.224], [-1.456, 5.578, 20.15], [1.624, 5.024, 18.625], [4.974, 5.256, 19.447], [-5.483, 8.556, 20.275], [-0.288, 3.046, 22.235], [-1.348, 9.132, 20.229], [1.861, 8.286, 20.025], [-3.29, 2.445, 19.887], [-3.004, 5.27, 23.424], [-6.286, 6.899, 23.168], [0.06, 6.796, 22.765], [2.876, 5.239, 22.136], [-2.205, 0.126, 22.862]]}, "structure_relaxed_in_r2scan": {"lattice_angstrom": [[8.638, 6.108, 0.0], [-8.638, 6.108, 0.0], [3.762, -1.077, 41.173]], "species": ["Tm", "Tm", "Tm", "Tm", "Tm", "As", "As", "As", "As", "In", "In", "In", "Tm", "Tm", "Tm", "Tm", "Tm", "Tm", "As", "As", "As", "As", "As", "In", "Tm", "In", "Tm", "In", "Tm", "Tm", "As", "Tm", "In", "As", "As", "As", "In", "In", "In", "As", "As", "As", "In", "In", "In", "In", "As", "In", "As", "In", "As", "In", "As", "In", "As", "In", "As", "In", "As", "In", "As", "In", "As", "In", "As", "In", "As", "In", "As", "In", "As", "In", "As", "In", "As", "In", "As", "In", "As", "In", "As", "In", "As", "In", "As", "In", "As", "In", "As", "In", "As", "In", "As", "In", "As", "As", "In", "In", "In", "As", "In", "As", "As", "In", "In", "Tm", "As", "In", "In", "As", "Tm", "As", "In", "As", "Tm", "As", "As", "In", "As", "Tm", "Tm", "Tm", "Tm", "Tm", "In", "As", "In", "In", "In", "As", "As", "Tm", "Tm", "Tm", "Tm", "Tm", "Tm", "Tm", "In", "Tm", "As", "As", "Tm", "Tm", "Tm", "Tm", "Tm", "Tm", "Tm", "Tm", "Tm", "Tm", "Tm", "Tm", "Tm", "Tm", "Tm"], "cartesian_positions_angstrom": [[-0.088, 9.412, -18.632], [-2.964, 11.337, -18.833], [1.765, 3.728, -18.8], [-0.312, 4.934, -16.227], [-3.898, 5.53, -16.466], [0.701, 2.422, -16.347], [2.638, 9.73, -17.311], [-0.816, 11.526, -16.927], [-1.597, 7.42, -16.918], [-5.236, 8.308, -15.936], [3.448, 5.426, -16.556], [-2.403, 3.503, -14.805], [1.521, 11.178, -14.975], [1.028, 7.772, -16.021], [7.384, 7.02, -14.725], [-2.217, 9.622, -15.365], [1.077, 3.19, -13.374], [3.729, 7.94, -14.086], [-4.588, 4.773, -13.771], [5.254, 5.54, -13.747], [0.245, 9.073, -13.686], [-7.964, 6.63, -12.709], [1.679, 5.722, -14.336], [-4.538, 9.132, -13.034], [-1.283, 10.695, -12.002], [-2.195, 7.451, -12.682], [-2.416, 4.414, -11.858], [5.781, 7.329, -11.575], [2.324, 10.614, -11.538], [0.712, 6.762, -11.974], [3.127, 7.845, -11.322], [-0.215, 1.501, -10.086], [5.174, 4.883, -9.895], [-4.195, 5.368, -9.983], [0.245, 10.792, -9.637], [0.177, 4.259, -10.755], [-1.665, 8.667, -9.846], [2.761, 3.354, -10.067], [4.131, 9.023, -9.046], [2.06, 1.738, -7.774], [2.313, 7.703, -7.584], [6.485, 7.896, -7.783], [0.145, 6.082, -7.604], [-4.405, 6.274, -7.512], [-0.011, 0.014, -7.41], [4.42, 6.08, -7.521], [-2.078, 7.566, -7.512], [-2.16, 9.162, -5.399], [-4.319, 4.581, -5.399], [2.16, 3.054, -5.399], [0.0, 10.689, -5.399], [2.16, 9.162, -5.399], [0.0, 4.581, -5.399], [-2.16, 3.054, -5.399], [4.319, 4.581, -5.399], [-8.638, 6.108, -3.239], [-2.16, 7.635, -3.239], [4.319, 6.108, -3.239], [2.16, 1.527, -3.239], [-4.319, 6.108, -3.239], [2.16, 7.635, -3.239], [0.0, 6.108, -3.239], [-2.16, 1.527, -3.239], [2.16, 3.054, -1.08], [0.0, 10.689, -1.08], [-2.16, 3.054, -1.08], [4.319, 4.581, -1.08], [-2.16, 9.162, -1.08], [-4.319, 4.581, -1.08], [2.16, 9.162, -1.08], [0.0, 4.581, -1.08], [4.319, 6.108, 1.08], [-6.478, 7.635, 1.08], [0.0, 6.108, 1.08], [-2.16, 1.527, 1.08], [-8.638, 6.108, 1.08], [-2.16, 7.635, 1.08], [-4.319, 6.108, 1.08], [2.16, 7.635, 1.08], [-2.16, 3.054, 3.239], [4.319, 4.581, 3.239], [2.16, 9.162, 3.239], [0.0, 4.581, 3.239], [2.16, 3.054, 3.239], [0.0, 10.689, 3.239], [-2.16, 9.162, 3.239], [-4.319, 4.581, 3.239], [0.0, 6.108, 5.399], [-2.16, 1.527, 5.399], [-4.319, 6.108, 5.399], [2.16, 7.635, 5.399], [4.319, 6.108, 5.399], [-6.478, 7.635, 5.399], [0.0, 0.0, 5.399], [-2.16, 7.635, 5.399], [-4.315, 4.548, 7.469], [2.171, 3.139, 7.584], [2.195, 9.137, 7.531], [-2.024, 9.174, 7.568], [-0.022, 4.726, 7.623], [-2.184, 2.914, 7.726], [4.398, 4.606, 7.595], [0.083, 10.846, 7.76], [-0.247, 7.032, 9.22], [-1.044, 0.724, 9.5], [-5.66, 5.532, 9.725], [1.569, 1.842, 9.877], [-3.463, 7.995, 9.848], [4.895, 5.693, 10.014], [3.092, 7.973, 10.116], [-0.362, 3.872, 10.358], [-2.859, 5.296, 10.388], [-3.863, 3.242, 11.839], [1.48, 11.203, 12.002], [0.798, 8.549, 11.803], [-1.918, 8.895, 12.108], [-1.248, 2.051, 12.244], [4.009, 3.444, 12.145], [0.522, 5.633, 12.421], [1.483, 1.633, 13.056], [7.361, 5.444, 12.789], [3.218, 6.449, 12.626], [-2.215, 6.161, 12.884], [-5.505, 4.549, 14.259], [-2.456, 2.925, 14.598], [1.946, 8.235, 14.436], [0.325, 3.255, 15.701], [-1.914, 8.934, 14.879], [-4.342, 7.241, 14.896], [5.194, 5.849, 14.516], [-8.05, 5.82, 15.083], [0.291, 6.255, 15.247], [3.369, 4.014, 15.67], [0.632, 9.598, 16.601], [-2.766, 4.791, 16.916], [3.745, 7.46, 16.381], [-1.683, -0.023, 16.696], [-6.516, 6.966, 17.129], [-0.653, 2.627, 18.3], [-3.163, 8.193, 17.548], [-5.348, 3.817, 17.628], [-0.427, 7.273, 17.913], [-5.293, 5.182, 20.116], [0.259, 12.587, 20.012], [-2.031, 6.198, 20.031], [1.35, 4.903, 18.391], [4.609, 5.2, 19.085], [-5.542, 8.451, 20.068], [-0.587, 3.351, 21.427], [-1.151, 9.55, 19.762], [1.901, 8.02, 19.626], [-3.392, 2.395, 19.487], [-3.154, 5.337, 23.11], [-6.623, 7.336, 23.098], [0.013, 6.998, 22.44], [2.716, 5.09, 21.763], [-2.201, 0.036, 22.135]]}}, {"contact_face": "(0001)", "contact_strains_percent": [-0.9, -2.9], "area_angstrom2": 105.5, "formula": "As55In49Tm61", "electron_barrier_eV": -0.44, "hole_barrier_eV": 0.69, "interface_energy_J_per_m2": -2.83, "rough_electron_barriers_at_the_semiconductors_upper_and_lower_faces_from_the_field_in_its_middle_eV": [-0.52, -0.37], "depth_of_the_deepest_atom_whose_bonding_differs_from_the_bulks_angstrom": 4.1, "k_mesh": [4, 2, 1], "largest_force_eV_per_angstrom": 0.05, "relaxation_settled": true, "thickest_mixed_layer_angstrom": 8.3, "contact_atoms": 61, "contact_atoms_over_3.6_angstrom_from_the_semiconductors": 17, "structure_from_the_learned_potential": {"lattice_angstrom": [[0.0, 6.108, 0.0], [-17.276, 0.0, 0.0], [1.98, 0.913, 44.231]], "species": ["As", "Tm", "Tm", "Tm", "Tm", "Tm", "Tm", "Tm", "Tm", "As", "As", "As", "Tm", "As", "Tm", "Tm", "As", "Tm", "Tm", "Tm", "Tm", "As", "Tm", "As", "As", "In", "Tm", "As", "In", "Tm", "In", "In", "In", "Tm", "As", "In", "Tm", "In", "In", "As", "As", "In", "In", "As", "As", "As", "In", "As", "In", "As", "In", "In", "In", "As", "In", "As", "In", "As", "In", "As", "In", "As", "In", "As", "In", "As", "In", "As", "In", "As", "In", "As", "In", "As", "In", "As", "In", "As", "In", "As", "In", "As", "In", "As", "In", "As", "In", "As", "In", "As", "In", "As", "In", "As", "In", "As", "In", "As", "In", "As", "In", "In", "As", "In", "As", "As", "As", "In", "Tm", "In", "As", "As", "As", "Tm", "Tm", "As", "In", "In", "Tm", "In", "As", "As", "Tm", "Tm", "Tm", "Tm", "Tm", "Tm", "Tm", "In", "In", "In", "As", "As", "As", "Tm", "Tm", "Tm", "Tm", "Tm", "Tm", "Tm", "Tm", "Tm", "Tm", "Tm", "Tm", "Tm", "Tm", "Tm", "Tm", "Tm", "Tm", "Tm", "Tm", "Tm", "Tm", "Tm", "Tm", "Tm", "Tm", "Tm", "Tm", "Tm", "Tm"], "cartesian_positions_angstrom": [[-2.309, 1.26, -18.786], [-6.841, 4.19, -18.539], [-13.081, 1.646, -18.652], [-9.378, 1.386, -18.453], [-14.426, 4.774, -18.692], [-5.33, 1.18, -18.364], [-10.544, 4.47, -18.37], [-3.134, 4.411, -18.207], [-16.752, 2.109, -18.137], [-7.798, 6.025, -16.698], [-11.609, 0.313, -16.625], [-14.737, 3.204, -16.322], [-17.272, 5.024, -16.351], [-5.053, 2.69, -15.994], [-2.293, 1.962, -15.836], [-7.88, 2.692, -15.562], [-2.614, 5.228, -15.503], [-12.029, 2.923, -15.339], [-5.447, 5.631, -15.206], [-14.028, -0.057, -15.238], [-9.688, 5.787, -14.554], [-16.332, 5.648, -13.724], [-15.974, 2.697, -13.693], [-1.535, 2.52, -13.136], [-7.389, 4.231, -13.233], [-9.965, 2.796, -12.994], [-4.531, 2.802, -12.917], [-13.27, 1.654, -13.053], [-7.372, 1.048, -12.826], [-1.683, 5.572, -12.728], [-12.289, 4.993, -12.746], [-4.758, 5.818, -12.312], [-10.068, 0.334, -11.418], [-14.989, 0.122, -11.293], [-3.611, 1.31, -10.593], [-6.757, 4.418, -10.555], [-1.092, 2.409, -10.254], [-6.281, 1.636, -10.095], [-15.243, 3.072, -10.167], [-0.133, 5.163, -10.052], [-13.007, 4.559, -10.006], [-10.837, 2.868, -9.92], [-3.655, 4.482, -9.844], [-9.105, 4.849, -9.564], [-15.157, 1.632, -7.755], [-2.113, 1.696, -7.619], [-13.016, 6.102, -7.606], [-10.895, 1.586, -7.578], [-4.145, 6.092, -7.512], [-6.432, 1.353, -7.498], [-0.044, 0.064, -7.498], [-8.731, 0.104, -7.39], [-10.797, 3.054, -5.399], [-12.957, 4.581, -5.399], [-6.478, 3.054, -5.399], [-8.638, 4.581, -5.399], [-2.16, 3.054, -5.399], [-4.319, 4.581, -5.399], [-15.116, 3.054, -5.399], [0.0, 4.581, -5.399], [-8.638, 0.0, -3.239], [-10.797, 1.527, -3.239], [-4.319, 0.0, -3.239], [-6.478, 1.527, -3.239], [0.0, 0.0, -3.239], [-2.16, 1.527, -3.239], [-12.957, 0.0, -3.239], [-15.116, 1.527, -3.239], [-6.478, 3.054, -1.08], [-8.638, 4.581, -1.08], [-2.16, 3.054, -1.08], [-4.319, 4.581, -1.08], [-15.116, 3.054, -1.08], [0.0, 4.581, -1.08], [-10.797, 3.054, -1.08], [-12.957, 4.581, -1.08], [-4.319, 0.0, 1.08], [-6.478, 1.527, 1.08], [0.0, 0.0, 1.08], [-2.16, 1.527, 1.08], [-12.957, 0.0, 1.08], [-15.116, 1.527, 1.08], [-8.638, 0.0, 1.08], [-10.797, 1.527, 1.08], [-2.16, 3.054, 3.239], [-4.319, 4.581, 3.239], [-15.116, 3.054, 3.239], [0.0, 4.581, 3.239], [-10.797, 3.054, 3.239], [-12.957, 4.581, 3.239], [-6.478, 3.054, 3.239], [-8.638, 4.581, 3.239], [0.0, 0.0, 5.399], [-2.16, 1.527, 5.399], [-12.957, 0.0, 5.399], [-15.116, 1.527, 5.399], [-8.638, 0.0, 5.399], [-10.797, 1.527, 5.399], [-4.319, 0.0, 5.399], [-6.478, 1.527, 5.399], [-10.703, 3.128, 7.417], [-6.465, 3.134, 7.471], [-12.896, 4.539, 7.496], [-2.22, 3.104, 7.535], [-4.326, 4.658, 7.607], [-17.266, 4.577, 7.654], [-8.616, 4.769, 7.69], [-15.054, 2.963, 7.716], [-16.846, 0.841, 9.141], [-12.308, 5.864, 9.677], [-2.26, 1.596, 9.873], [-6.476, 1.857, 9.857], [-11.274, 2.137, 9.921], [-4.568, 5.932, 10.11], [-8.654, 3.655, 10.194], [-14.787, 5.917, 10.715], [-17.032, 3.893, 10.885], [-8.712, 0.616, 10.853], [-14.004, 2.813, 10.804], [-2.651, 3.528, 11.818], [-6.609, 4.926, 11.842], [-10.929, 4.884, 11.889], [-1.519, 0.326, 12.342], [-6.581, 2.086, 12.895], [-10.89, 2.064, 12.873], [-14.686, 5.972, 13.461], [-4.556, 5.112, 13.771], [-8.692, 5.248, 13.742], [-17.229, 3.091, 14.097], [-13.918, 2.797, 14.04], [-3.426, 2.122, 14.354], [-11.878, 4.996, 14.46], [-17.195, 6.095, 14.74], [-8.861, 2.66, 14.826], [-6.564, 0.239, 15.213], [-11.95, 1.284, 16.45], [-6.739, 3.911, 16.644], [-1.52, 1.162, 16.828], [-15.435, 1.312, 16.791], [-3.118, 4.073, 17.066], [-13.684, 4.352, 16.869], [-10.16, 4.121, 16.994], [-4.837, 1.047, 17.176], [-16.998, 4.348, 17.298], [-8.475, 0.947, 17.147], [-1.512, 5.208, 19.98], [-17.004, 2.155, 20.06], [-4.987, 5.135, 19.952], [-3.194, 2.127, 20.032], [-8.423, 5.14, 19.921], [-6.739, 2.15, 19.929], [-11.892, 5.271, 19.668], [-10.268, 2.143, 19.828], [-15.27, 5.381, 20.166], [-13.645, 2.28, 19.538], [-1.549, 1.009, 22.972], [-16.996, 3.904, 23.054], [-5.132, 1.172, 22.882], [-3.23, 4.179, 22.89], [-8.703, 1.186, 22.8], [-6.81, 4.238, 22.86], [-12.219, 0.983, 22.424], [-10.299, 4.27, 22.786], [-15.491, 0.667, 23.774], [-13.638, 3.842, 22.814]]}, "structure_relaxed_in_r2scan": {"lattice_angstrom": [[0.0, 6.108, 0.0], [-17.276, 0.0, 0.0], [2.047, 0.878, 43.57]], "species": ["As", "Tm", "Tm", "Tm", "Tm", "Tm", "Tm", "Tm", "Tm", "As", "As", "As", "Tm", "As", "Tm", "Tm", "As", "Tm", "Tm", "Tm", "Tm", "As", "Tm", "As", "As", "In", "Tm", "As", "In", "Tm", "In", "In", "In", "Tm", "As", "In", "Tm", "In", "In", "As", "As", "In", "In", "As", "As", "As", "In", "As", "In", "As", "In", "In", "In", "As", "In", "As", "In", "As", "In", "As", "In", "As", "In", "As", "In", "As", "In", "As", "In", "As", "In", "As", "In", "As", "In", "As", "In", "As", "In", "As", "In", "As", "In", "As", "In", "As", "In", "As", "In", "As", "In", "As", "In", "As", "In", "As", "In", "As", "In", "As", "In", "In", "As", "In", "As", "As", "As", "In", "Tm", "In", "As", "As", "As", "Tm", "Tm", "As", "In", "In", "Tm", "In", "As", "As", "Tm", "Tm", "Tm", "Tm", "Tm", "Tm", "Tm", "In", "In", "In", "As", "As", "As", "Tm", "Tm", "Tm", "Tm", "Tm", "Tm", "Tm", "Tm", "Tm", "Tm", "Tm", "Tm", "Tm", "Tm", "Tm", "Tm", "Tm", "Tm", "Tm", "Tm", "Tm", "Tm", "Tm", "Tm", "Tm", "Tm", "Tm", "Tm", "Tm", "Tm"], "cartesian_positions_angstrom": [[-2.207, 1.202, -18.541], [-6.87, 4.312, -18.44], [-13.072, 1.791, -18.445], [-9.356, 1.503, -18.335], [-14.376, 4.912, -18.618], [-5.359, 1.287, -18.229], [-10.586, 4.553, -18.221], [-3.278, 4.506, -17.967], [-16.669, 2.111, -17.979], [-7.737, 6.191, -16.644], [-11.589, 0.402, -16.511], [-14.704, 3.346, -16.323], [-17.255, 5.137, -16.375], [-4.958, 2.719, -15.87], [-2.205, 1.97, -15.723], [-7.81, 2.75, -15.551], [-2.537, 5.256, -15.371], [-12.077, 2.967, -15.278], [-5.403, 5.622, -15.204], [-14.031, -0.048, -15.197], [-9.623, 5.784, -14.545], [-16.32, 5.56, -13.744], [-16.11, 2.609, -13.957], [-1.526, 2.436, -13.02], [-7.383, 4.286, -13.245], [-9.95, 2.733, -13.21], [-4.486, 2.839, -12.881], [-13.414, 1.78, -13.072], [-7.308, 1.139, -12.859], [-1.605, 5.492, -12.682], [-12.306, 4.955, -12.781], [-4.641, 5.861, -12.41], [-10.062, 0.351, -11.437], [-15.005, 0.157, -11.393], [-3.609, 1.254, -10.53], [-6.739, 4.491, -10.608], [-1.123, 2.431, -10.213], [-6.251, 1.684, -10.073], [-15.263, 3.064, -10.175], [-0.064, 5.122, -10.078], [-13.042, 4.6, -10.044], [-10.88, 2.776, -9.969], [-3.656, 4.43, -9.922], [-9.112, 4.784, -9.606], [-15.156, 1.642, -7.709], [-2.133, 1.675, -7.616], [-13.037, 6.096, -7.628], [-10.92, 1.583, -7.551], [-4.175, 6.034, -7.584], [-6.462, 1.347, -7.476], [-0.031, 0.057, -7.535], [-8.768, 0.078, -7.439], [-10.797, 3.054, -5.399], [-12.957, 4.581, -5.399], [-6.478, 3.054, -5.399], [-8.638, 4.581, -5.399], [-2.16, 3.054, -5.399], [-4.319, 4.581, -5.399], [-15.116, 3.054, -5.399], [0.0, 4.581, -5.399], [-8.638, 0.0, -3.239], [-10.797, 1.527, -3.239], [-4.319, 0.0, -3.239], [-6.478, 1.527, -3.239], [0.0, 0.0, -3.239], [-2.16, 1.527, -3.239], [-12.957, 0.0, -3.239], [-15.116, 1.527, -3.239], [-6.478, 3.054, -1.08], [-8.638, 4.581, -1.08], [-2.16, 3.054, -1.08], [-4.319, 4.581, -1.08], [-15.116, 3.054, -1.08], [0.0, 4.581, -1.08], [-10.797, 3.054, -1.08], [-12.957, 4.581, -1.08], [-4.319, 0.0, 1.08], [-6.478, 1.527, 1.08], [0.0, 0.0, 1.08], [-2.16, 1.527, 1.08], [-12.957, 0.0, 1.08], [-15.116, 1.527, 1.08], [-8.638, 0.0, 1.08], [-10.797, 1.527, 1.08], [-2.16, 3.054, 3.239], [-4.319, 4.581, 3.239], [-15.116, 3.054, 3.239], [0.0, 4.581, 3.239], [-10.797, 3.054, 3.239], [-12.957, 4.581, 3.239], [-6.478, 3.054, 3.239], [-8.638, 4.581, 3.239], [0.0, 0.0, 5.399], [-2.16, 1.527, 5.399], [-12.957, 0.0, 5.399], [-15.116, 1.527, 5.399], [-8.638, 0.0, 5.399], [-10.797, 1.527, 5.399], [-4.319, 0.0, 5.399], [-6.478, 1.527, 5.399], [-10.734, 3.125, 7.444], [-6.438, 3.129, 7.502], [-12.954, 4.49, 7.496], [-2.16, 3.107, 7.574], [-4.309, 4.675, 7.652], [-17.252, 4.642, 7.614], [-8.621, 4.741, 7.682], [-15.19, 2.856, 7.803], [-16.786, 0.545, 9.515], [-12.194, 5.831, 9.63], [-2.186, 1.575, 9.903], [-6.497, 1.807, 9.848], [-11.167, 2.112, 9.971], [-4.529, 6.004, 10.124], [-8.6, 3.653, 10.156], [-14.513, 5.89, 10.84], [-17.092, 3.578, 11.159], [-8.757, 0.63, 10.876], [-14.068, 2.788, 10.852], [-2.709, 3.516, 11.879], [-6.529, 4.804, 11.758], [-10.86, 4.824, 11.837], [-1.571, 0.344, 12.467], [-6.632, 2.069, 12.888], [-10.859, 2.137, 12.895], [-14.766, 5.988, 13.541], [-4.662, 5.041, 13.77], [-8.68, 5.245, 13.575], [-17.291, 3.007, 14.226], [-14.012, 2.817, 14.02], [-3.529, 2.053, 14.363], [-11.914, 5.013, 14.404], [-17.25, 6.069, 14.79], [-8.792, 2.789, 14.746], [-6.645, 0.221, 15.075], [-12.039, 1.246, 16.484], [-6.748, 4.042, 16.647], [-1.566, 1.136, 16.86], [-15.458, 1.32, 16.777], [-3.119, 4.066, 16.949], [-13.719, 4.342, 16.789], [-10.188, 4.148, 16.842], [-4.932, 1.05, 17.05], [-17.027, 4.284, 17.246], [-8.526, 1.039, 16.962], [-1.534, 5.241, 19.777], [-17.059, 2.173, 19.901], [-5.012, 5.177, 19.751], [-3.233, 2.14, 19.796], [-8.447, 5.203, 19.655], [-6.785, 2.188, 19.69], [-11.924, 5.299, 19.498], [-10.298, 2.19, 19.559], [-15.333, 5.383, 19.876], [-13.72, 2.281, 19.459], [-1.56, 1.047, 22.632], [-17.0, 3.921, 22.775], [-5.133, 1.2, 22.456], [-3.241, 4.224, 22.463], [-8.695, 1.221, 22.378], [-6.812, 4.256, 22.496], [-12.119, 1.168, 22.107], [-10.281, 4.326, 22.355], [-15.443, 0.801, 23.122], [-13.629, 4.004, 22.415]]}}, {"contact_face": "(10-10)", "contact_strains_percent": [5.1, -3.9], "area_angstrom2": 79.1, "formula": "As41In37Tm36", "electron_barrier_eV": -0.48, "hole_barrier_eV": 0.73, "interface_energy_J_per_m2": -2.76, "rough_electron_barriers_at_the_semiconductors_upper_and_lower_faces_from_the_field_in_its_middle_eV": [-0.06, -0.9], "depth_of_the_deepest_atom_whose_bonding_differs_from_the_bulks_angstrom": 4.2, "k_mesh": [4, 4, 1], "largest_force_eV_per_angstrom": 0.098, "relaxation_settled": true, "thickest_mixed_layer_angstrom": 7.8, "contact_atoms": 36, "contact_atoms_over_3.6_angstrom_from_the_semiconductors": 4, "structure_from_the_learned_potential": {"lattice_angstrom": [[4.319, 6.108, 0.0], [-8.638, 6.108, 0.0], [-0.833, -2.172, 40.65]], "species": ["As", "Tm", "Tm", "Tm", "Tm", "Tm", "Tm", "In", "As", "In", "Tm", "As", "As", "Tm", "Tm", "Tm", "In", "As", "In", "Tm", "As", "Tm", "As", "In", "In", "Tm", "As", "As", "In", "In", "In", "As", "As", "As", "In", "In", "In", "As", "In", "As", "In", "As", "In", "As", "In", "As", "In", "As", "In", "As", "In", "As", "In", "As", "In", "As", "In", "As", "In", "As", "In", "As", "In", "As", "In", "As", "In", "As", "In", "As", "In", "As", "In", "As", "As", "In", "As", "In", "In", "As", "In", "In", "Tm", "In", "Tm", "As", "As", "As", "Tm", "Tm", "Tm", "In", "Tm", "Tm", "As", "As", "As", "As", "Tm", "Tm", "Tm", "Tm", "Tm", "Tm", "Tm", "Tm", "Tm", "Tm", "Tm", "Tm", "Tm", "Tm", "Tm", "Tm"], "cartesian_positions_angstrom": [[-2.442, 9.634, -19.138], [-1.258, 1.719, -18.888], [0.796, 4.707, -18.947], [-2.238, 6.759, -18.555], [-4.053, 3.876, -18.089], [-7.04, 5.772, -17.178], [-5.031, 8.984, -17.804], [0.4, 7.018, -17.164], [0.666, 2.402, -16.811], [-4.006, 6.48, -16.226], [-0.943, 4.602, -15.57], [-4.376, 10.252, -15.428], [-3.324, 2.947, -15.435], [2.85, 6.775, -15.222], [-1.89, 8.646, -15.223], [-6.601, 8.508, -14.275], [-5.546, 5.469, -14.12], [1.478, 5.072, -13.46], [-2.798, 6.13, -13.365], [-3.802, 10.904, -12.748], [-0.427, 1.594, -12.766], [-3.654, 3.141, -12.59], [-2.119, 8.488, -12.315], [-0.705, 4.34, -12.187], [-5.38, 6.799, -11.578], [2.12, 6.182, -10.933], [-4.409, 4.839, -9.917], [-4.37, 10.793, -9.821], [-2.291, 3.01, -9.788], [-2.128, 9.273, -9.724], [-6.308, 8.889, -9.81], [0.127, 4.414, -9.63], [-2.167, 7.652, -7.644], [2.16, 7.627, -7.58], [-4.306, 6.078, -7.546], [-4.291, 12.227, -7.523], [-0.006, 6.124, -7.511], [-6.446, 7.616, -7.524], [-2.16, 9.162, -5.399], [-4.319, 4.581, -5.399], [-6.478, 9.162, -5.399], [-4.319, 10.689, -5.399], [-2.16, 3.054, -5.399], [0.0, 4.581, -5.399], [-4.319, 6.108, -3.239], [-2.16, 7.635, -3.239], [-8.638, 6.108, -3.239], [-6.478, 7.635, -3.239], [0.0, 6.108, -3.239], [-2.16, 1.527, -3.239], [-2.16, 9.162, -1.08], [-4.319, 4.581, -1.08], [-6.478, 9.162, -1.08], [-4.319, 10.689, -1.08], [-2.16, 3.054, -1.08], [0.0, 4.581, -1.08], [-4.319, 6.108, 1.08], [-2.16, 7.635, 1.08], [-8.638, 6.108, 1.08], [-6.478, 7.635, 1.08], [0.0, 6.108, 1.08], [-2.16, 1.527, 1.08], [-2.16, 9.162, 3.239], [-4.319, 4.581, 3.239], [-6.478, 9.162, 3.239], [-4.319, 10.689, 3.239], [-2.16, 3.054, 3.239], [0.0, 4.581, 3.239], [-4.319, 6.108, 5.399], [-2.16, 7.635, 5.399], [-8.638, 6.108, 5.399], [-6.478, 7.635, 5.399], [0.0, 6.108, 5.399], [-2.16, 1.527, 5.399], [0.077, 4.394, 7.445], [-2.418, 9.115, 7.594], [-4.306, 4.592, 7.617], [-6.345, 8.965, 7.655], [-2.093, 2.927, 7.65], [-4.456, 10.927, 7.684], [-4.481, 6.664, 9.412], [0.528, 5.646, 9.652], [-0.328, 8.883, 9.858], [-1.623, 1.516, 10.106], [-4.322, 9.855, 10.191], [-6.008, 4.851, 11.094], [-1.947, 6.716, 11.161], [1.427, 3.825, 11.6], [-7.412, 7.117, 12.117], [-1.318, 3.799, 12.322], [1.055, 6.661, 12.581], [-4.947, 10.919, 13.133], [-4.109, 5.753, 13.139], [-2.1, 8.942, 13.243], [-3.51, 2.978, 14.154], [-4.855, 8.339, 14.23], [-1.182, 5.867, 14.334], [-6.887, 5.547, 14.512], [1.216, 4.032, 14.945], [-0.87, 1.069, 15.249], [-2.986, 7.193, 16.201], [0.203, 7.205, 16.441], [-4.117, 10.184, 16.537], [-1.994, 4.145, 16.487], [-6.231, 7.267, 16.687], [-5.189, 4.172, 16.231], [2.326, 5.573, 18.256], [-1.942, 8.817, 19.227], [0.164, 2.626, 18.272], [-4.19, 5.742, 19.133], [-0.74, 5.59, 19.706], [-5.435, 8.854, 19.949], [-2.897, 2.384, 19.537], [-7.623, 5.831, 19.744]]}, "structure_relaxed_in_r2scan": {"lattice_angstrom": [[4.319, 6.108, 0.0], [-8.638, 6.108, 0.0], [-0.862, -2.209, 40.106]], "species": ["As", "Tm", "Tm", "Tm", "Tm", "Tm", "Tm", "In", "As", "In", "Tm", "As", "As", "Tm", "Tm", "Tm", "In", "As", "In", "Tm", "As", "Tm", "As", "In", "In", "Tm", "As", "As", "In", "In", "In", "As", "As", "As", "In", "In", "In", "As", "In", "As", "In", "As", "In", "As", "In", "As", "In", "As", "In", "As", "In", "As", "In", "As", "In", "As", "In", "As", "In", "As", "In", "As", "In", "As", "In", "As", "In", "As", "In", "As", "In", "As", "In", "As", "As", "In", "As", "In", "In", "As", "In", "In", "Tm", "In", "Tm", "As", "As", "As", "Tm", "Tm", "Tm", "In", "Tm", "Tm", "As", "As", "As", "As", "Tm", "Tm", "Tm", "Tm", "Tm", "Tm", "Tm", "Tm", "Tm", "Tm", "Tm", "Tm", "Tm", "Tm", "Tm", "Tm"], "cartesian_positions_angstrom": [[-2.345, 9.565, -18.914], [-1.213, 1.708, -18.763], [0.889, 4.766, -18.84], [-2.239, 6.705, -18.368], [-3.961, 3.887, -17.892], [-7.081, 5.777, -17.192], [-5.033, 9.053, -17.699], [0.428, 7.046, -17.067], [0.696, 2.38, -16.728], [-4.135, 6.542, -16.227], [-0.986, 4.58, -15.739], [-4.361, 10.274, -15.335], [-3.311, 2.866, -15.254], [2.854, 6.695, -15.127], [-1.902, 8.678, -15.219], [-6.612, 8.515, -14.262], [-5.538, 5.492, -14.091], [1.276, 5.022, -13.549], [-2.696, 6.032, -13.575], [-3.693, 10.81, -12.689], [-0.24, 1.363, -12.769], [-3.911, 3.299, -12.494], [-2.202, 8.328, -12.27], [-0.838, 4.066, -12.268], [-5.261, 6.898, -11.601], [2.056, 6.106, -11.129], [-4.402, 4.824, -9.899], [-4.405, 10.86, -9.848], [-2.327, 2.93, -9.83], [-2.182, 9.28, -9.733], [-6.33, 8.939, -9.795], [0.109, 4.457, -9.701], [-2.163, 7.657, -7.629], [2.15, 7.649, -7.554], [-4.314, 6.091, -7.554], [-4.318, 12.243, -7.545], [0.006, 6.094, -7.566], [-6.458, 7.616, -7.516], [-2.16, 9.162, -5.399], [-4.319, 4.581, -5.399], [-6.478, 9.162, -5.399], [-4.319, 10.689, -5.399], [-2.16, 3.054, -5.399], [0.0, 4.581, -5.399], [-4.319, 6.108, -3.239], [-2.16, 7.635, -3.239], [-8.638, 6.108, -3.239], [-6.478, 7.635, -3.239], [0.0, 6.108, -3.239], [-2.16, 1.527, -3.239], [-2.16, 9.162, -1.08], [-4.319, 4.581, -1.08], [-6.478, 9.162, -1.08], [-4.319, 10.689, -1.08], [-2.16, 3.054, -1.08], [0.0, 4.581, -1.08], [-4.319, 6.108, 1.08], [-2.16, 7.635, 1.08], [-8.638, 6.108, 1.08], [-6.478, 7.635, 1.08], [0.0, 6.108, 1.08], [-2.16, 1.527, 1.08], [-2.16, 9.162, 3.239], [-4.319, 4.581, 3.239], [-6.478, 9.162, 3.239], [-4.319, 10.689, 3.239], [-2.16, 3.054, 3.239], [0.0, 4.581, 3.239], [-4.319, 6.108, 5.399], [-2.16, 7.635, 5.399], [-8.638, 6.108, 5.399], [-6.478, 7.635, 5.399], [0.0, 6.108, 5.399], [-2.16, 1.527, 5.399], [0.088, 4.398, 7.428], [-2.419, 9.097, 7.648], [-4.281, 4.651, 7.674], [-6.419, 8.83, 7.811], [-2.104, 2.961, 7.681], [-4.457, 10.864, 7.628], [-4.244, 6.738, 9.504], [0.564, 5.669, 9.633], [-0.328, 8.849, 9.86], [-1.559, 1.52, 10.114], [-4.433, 9.944, 10.111], [-6.041, 4.755, 11.077], [-1.742, 6.577, 11.178], [1.344, 3.799, 11.68], [-7.497, 7.076, 11.938], [-1.341, 3.842, 12.309], [1.075, 6.673, 12.57], [-4.972, 10.938, 13.044], [-4.217, 5.744, 13.088], [-2.074, 8.845, 13.203], [-3.611, 3.048, 14.024], [-4.76, 8.341, 14.152], [-1.248, 5.945, 14.289], [-6.906, 5.512, 14.367], [1.244, 4.118, 14.934], [-0.834, 1.018, 15.202], [-2.965, 7.21, 16.207], [0.21, 7.248, 16.297], [-4.15, 10.192, 16.375], [-1.99, 4.101, 16.296], [-6.235, 7.255, 16.458], [-5.23, 4.186, 16.145], [2.288, 5.564, 18.012], [-1.894, 8.892, 19.065], [0.242, 2.688, 18.018], [-4.191, 5.697, 18.881], [-0.787, 5.618, 19.428], [-5.381, 8.822, 19.598], [-2.84, 2.386, 19.256], [-7.65, 5.847, 19.371]]}}], "notes_on_the_results": {"notes": ["in cells 2 and 3 the two interfaces together are rich in the semiconductor's anions, as the search could choose among a face's endings and add atoms; a real contact with fewer to draw on could have another barrier", "at electron barriers under 0.11 eV the Fermi level is inside r²SCAN's own conduction band, whose electrons may hold the barrier up", "in all of its cells the two crystals have mixed, so the interface isn't abrupt: the barrier there is that of the mixed layer found, and not of the contact's own crystal and face, and the interface energy includes the heat of that reaction, as far as this thin cell and short search let it go", "the search could add or remove atoms at the chemical potentials given, as if from a reservoir, and the interface energy includes what that gained; had the two crystals been their only source, with pure elements left over, the same cells would give −2.79 J/m², or less if those elements reacted in turn", "in cell 1 the thin contact has sheared, changed its structure or lost its order, as most atoms in its middle have left its crystal's sites, and the interface energy includes what that gained", "the learned potential has this contact's own cell up to 4% from r²SCAN's, so its choice of cells, and the strain energy that the interface energy rests on, are less sure"]}, "run_times": ["structure search with the learned potential PET-MAD, 3 runs (114 to 165 atoms): 781 to 953 s each on 16 vCPUs (AMD EPYC).", "r²SCAN relaxation in our DFT code, 2 runs (157 to 165 atoms): 733 to 2,157 s each on 60 vCPUs (AMD EPYC).", "r²SCAN single point in our DFT code (157 atoms): 1,457 s on 60 vCPUs (AMD EPYC).", "r²SCAN single point in our DFT code (165 atoms): 152 s on 60 vCPUs (AMD EPYC).", "r²SCAN relaxation in our DFT code (114 atoms): 222 s on 16 vCPUs (AMD EPYC).", "r²SCAN single point in our DFT code (114 atoms): 335 s on 16 vCPUs (Intel Xeon)."]}